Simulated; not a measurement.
{"formula": "FrReF8", "space_group": "P4/nmm", "property": "refractive index and optical absorption", "method": {"name": "r²SCAN by independent particles, moved to HSE06's gap, without excitons, local fields, phonons or spin–orbit coupling", "program": "dft", "known_error": "In our tests on 54 crystals with direct gaps over 1.2 eV, it missed the refractive index measured below the gap by 3% on average, while Abbe numbers were about a quarter too high, and absorption near the edge was often only half the measured."}, "notes": ["If p, d or f levels of Re form a band edge, spin–orbit coupling mixes them, which can brighten a weak or forbidden transition, though not one that parity forbids, and can shrink the spread between polarisations.", "The onsets share the error of HSE06's gap. We have no test on such crystals, and in our tests on other compounds of early transition metals HSE06 was usually wider than the measured gap, mostly an edge of absorption, by 0.4 to 1.0 eV.", "The remaining notes are on the crystal's structure and ground state.", "Nearly all the compounds of Fr from which the hull is built are copies of like elements' compounds, so a missing competing phase is likelier than usual.", "The gap of a halide in r²SCAN is typically 25 to 35% too narrow, by our tests."], "caution": "Some of these results are doubtful; see the notes after them.", "values": {"refractive_index_at_long_wavelengths": 1.66, "electronic_permittivity": 2.76, "refractive_index_at_589_nm": 1.69, "refractive_index_at_589_nm_by_polarisation": {"across c": 1.7, "along c": 1.67}, "birefringence_at_long_wavelengths": 0.034, "birefringence_at_589_nm": 0.033, "abbe_number": 33, "onset_of_direct_absorption_at_1_per_μm_eV": 4.45, "onset_above_band_gap_eV": 0.76, "onset_of_direct_absorption_at_10_per_μm_eV": 4.81, "direct_absorption_at_589_nm_per_μm": 0, "efficiency_of_an_ideal_solar_cell_0.5_μm_thick_by_direct_absorption_percent": 0.0}, "structure": {"origin_choice": 2, "cell": {"a": 8.033, "c": 5.139}, "sites": [["Fr", "2a", 0.75, 0.25, 0], ["Re", "2c", 0.25, 0.25, 0.3846], ["F", "8i", 0.25, 0.0508, 0.5811], ["F", "8j", 0.1096, 0.1096, 0.1821]], "relaxed_in": "r²SCAN", "starting_structure": "a guess, made by putting other elements into another crystal's structure, with its cell estimated from like compounds, by learned potentials and a fit to DFT's volumes"}, "ground_state": {"method": "r²SCAN", "program": "dft", "energy_above_hull_meV_per_atom": 0, "magnetic_order": "none"}, "notes_on_the_results": {"notes": ["Every transition is moved up by 1.43 eV, which makes the least direct gap 3.71 eV, as in HSE06. That is also its band gap, to within 0.02 eV.", "The transition across r²SCAN's least direct gap, at Γ, is forbidden or nearly so: its Kane energy 2|p|²/m is under 0.01 eV. The first transition at that point whose mean Kane energy is 1 eV or more lies 2.27 eV higher.", "Direct absorption that is under 1 per μm, but can still matter in a thick piece, begins at the least direct gap of 3.71 eV.", "Some polarisation reaches 1 per μm at 4.13 eV, and at 4.58 eV all of them do, a spread of 0.45 eV. By axis, it is first reached at 4.13 eV across c and 4.58 eV along c. In between, the strongest absorption falls back to 0.85 per μm, at 4.38 eV.", "Up to 11 eV, the mean ε₂, smoothed by 0.1 eV, has 6 peaks, of which the lowest in energy and the most prominent are 1.2 at 4.9 eV, 5.0 at 5.9 eV, 3.6 at 8.4 eV and 3.7 at 9.9 eV.", "Spin–orbit coupling, which is left out, narrows the least direct gap by 0.40 eV, and may move the onsets by as much."]}, "run_times": {"this_property": ["HSE06 single point with band energies (20 atoms, 45 k-points, bands at 7 k-points): 30 s on 32 vCPUs (Intel Xeon).", "r²SCAN single point with independent-particle optics, 2 runs (20 atoms, 48 k-points): 34 s (1 k-point for the optics, 41 empty bands) and 16 min (78 empty bands, k·p interpolation between the k-points) on 4 vCPUs (Intel Xeon).", "Together these used 80 vCPU-minutes."]}}